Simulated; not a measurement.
{"material": "amorphous SiO₂/largely crystalline HfO₂ with an oxide layer of 50% La and 50% Lu, at 10.9×10¹⁴ cations/cm²", "family": "thinner and thicker dipole layers between amorphous silica and largely crystalline hafnia", "design": {"dopant": "La", "codopant": "Lu", "share": 50, "cations": 12}, "added_cations_1e14_per_cm2": {"La": 5.44, "Lu": 5.44}, "method": "Learned potentials made this structure. NEP89 quenched the two films, and PET-MAD relaxed them, and then, with every mass set to 25 u, melted the middle of the stack at 5000 K, held it at 3200 K for 4.5 ps, cooled it to 1400 K in 9 ps and then to 100 K, and relaxed it. r²SCAN at 500 eV (PAW, Γ point, dipole correction) then relaxed it for up to 12 steps, towards 0.12 eV/Å. Atoms tagged 0 stayed where the potentials put them, and those tagged 2 moved as one body. The undoped stacks' and crystalline oxides' values were calculated beforehand in the DFT code, with the same PAW files. A threshold shift is the vacuum step of a blank, which is the same stack with a layer of HfO₂, less this stack's. The blank's layer has as many cations as this one. What HSE06 adds to the blank is taken from a blank with eight. No cell was tested for whether bonds still join the silica to the hafnia.", "check_against_measurements": "At this dose the method failed its check. With La, Al and Y, mean shifts from the blank were 0.37 V off, where predicting no shift gives 0.29, though the three came out in the measured order. From the stack with no layer, which wasn't the check's zero, they were 0.20 V off. The measured values were interpolated or scaled from other doses, and the other elements and quantities are unchecked at this one. Measured with La alone, in other stacks: −55 mV for each 10¹⁴/cm² (Suarez-Segovia et al., IEEE Electron Device Letters), and −0.35 V from a cap of unknown dose (Sato et al., VLSI Symposium 2008). No measured shift was compared for Lu.", "limits": "There is no silicon channel, gate metal or fixed charge, and the layer was put at the interface by hand. The potentials have no explicit long-range electrostatics. PET-MAD's energies favour large dipoles more than r²SCAN's do, so it probably exaggerates differences between layers. The slab's free faces can set its gap. The melt's height is fixed by an assumed volume for each oxide, which the added thickness mostly repeats.", "note": "This is one small glass. Its step scatters from glass to glass by 0.6 to 1.2 V, depending on the layer, so only the mean of many is a prediction. A state's shares are as the DFT code divides it among the atoms, and another division would give other shares.", "zero_of_the_shifts": "The blank only adds HfO₂ to HfO₂, which should shift nothing, yet its vacuum step lies 0.41 ± 0.05 V from that of the stack with no layer, for an unknown cause. So the zero of these shifts is unsure by about that much, and those from the blank were mostly more negative than the measured ones.", "threshold_shift_of_all_cells_V": {"mean": -0.626, "standard_error": 0.07, "cells": 127, "mean_from_the_stack_with_no_layer": -0.213}, "r2SCAN": {"vacuum_step_hafnia_less_silica_eV": -2.092, "slab_gap_eV": 3.586, "highest_filled_state_shares": {"Si": 0.02, "O": 0.94, "Hf": 0.0, "Lu": 0.0, "La": 0.03}, "lowest_empty_state_shares": {"Si": 0.0, "O": 0.39, "Hf": 0.61, "Lu": 0.0, "La": 0.0}, "threshold_shift_V": 0.367, "largest_force_left_eV_per_angstrom": 0.267, "dopants": {"La": {"effective_coordination_number": 5.71, "oxygen_bond_angstrom": 2.421, "share_of_its_oxygens_on_Si": 0.62, "share_of_its_oxygens_on_Hf": 0.19}, "Lu": {"effective_coordination_number": 5.21, "oxygen_bond_angstrom": 2.188, "share_of_its_oxygens_on_Si": 0.21, "share_of_its_oxygens_on_Hf": 0.62}}, "Si_O_Si_bridges": 41, "oxygens_on_one_Si": 14, "O_O_bonds": 0}, "structure_from_the_learned_potentials": {"cell_angstrom": [10.5, 10.5, 31.0], "elements": "Si Si O O O O Si Si O Si Si Si O O Si O O O O O Si Si Si O Si Si O O Si Si O Si O O O O O Si Si O O O O O O O O O O O Si O Si O O O Si O O O Si O O O O O O O O Si Si O O O O O O O O Hf Hf O Hf Hf O O Hf O O Hf Hf O O O Hf O O O O O O O Hf O O Hf Hf Hf Hf O O Hf Hf O O O Hf Hf O O O O O O Hf O O Hf Hf O O O O Hf O O Hf O O O Hf O Hf O O Lu O O O La Lu O Lu Lu Lu La La O La Lu O O O O O O La O O O O O O La", "tags": "010100010111011111010101011000001110111100011011101101011010000110011010122222112222222112211212121211111112222112212221112122121212211111221111111111111111111111111111111111", "positions_angstrom": [[0.085, 1.847, 6.455], [1.062, 8.184, 9.487], [5.733, 1.923, 9.117], [3.649, 5.217, 12.148], [9.48, 2.924, 5.824], [9.494, 8.159, 6.395], [8.336, 3.964, 6.45], [0.279, 6.829, 14.358], [6.788, 7.422, 6.165], [3.242, 3.769, 11.572], [6.844, 2.201, 10.295], [4.097, 10.008, 16.12], [6.843, 3.628, 5.876], [3.12, 7.7, 11.833], [4.401, 8.478, 11.209], [3.596, 2.704, 12.736], [5.469, 8.496, 12.5], [1.007, 1.347, 10.715], [8.656, 5.58, 6.346], [6.238, 7.74, 15.184], [0.212, 9.227, 6.746], [0.481, 2.802, 11.249], [4.4, 2.756, 8.722], [10.466, 2.524, 12.764], [8.275, 7.118, 6.827], [8.762, 7.185, 9.994], [1.398, 9.184, 10.696], [4.267, 8.167, 5.383], [3.259, 9.254, 6.134], [3.869, 7.798, 8.502], [1.657, 8.867, 6.022], [5.261, 3.991, 6.137], [6.714, 3.804, 10.582], [4.004, 6.944, 14.141], [4.481, 9.562, 14.557], [4.216, 2.88, 5.512], [4.141, 10.016, 10.882], [9.029, 9.028, 12.561], [5.148, 8.117, 14.073], [3.781, 3.343, 10.1], [1.594, 2.156, 5.906], [10.28, 0.24, 6.259], [2.362, 7.375, 8.93], [4.833, 7.785, 9.815], [9.779, 7.847, 13.494], [8.092, 7.309, 8.447], [8.276, 1.712, 9.659], [1.647, 3.888, 11.419], [8.274, 5.824, 10.67], [3.715, 9.208, 7.704], [7.356, 4.871, 11.64], [8.501, 8.385, 11.13], [5.203, 6.975, 6.062], [6.426, 5.795, 12.566], [8.313, 3.641, 8.031], [10.121, 10.202, 12.233], [1.113, 10.474, 11.613], [0.012, 2.103, 8.056], [10.387, 7.128, 9.824], [4.516, 6.73, 7.502], [3.172, 1.799, 6.183], [5.078, 5.465, 5.437], [3.427, 1.845, 7.794], [1.531, 6.307, 13.452], [9.997, 3.496, 10.178], [3.462, 0.288, 5.626], [4.916, 3.97, 7.749], [8.091, 9.814, 13.622], [6.677, 1.467, 11.734], [9.313, 2.744, 8.924], [3.037, 6.5, 12.898], [0.502, 9.185, 8.364], [10.218, 1.084, 15.352], [4.268, 4.266, 23.804], [1.792, 2.511, 25.562], [4.6, 6.016, 25.616], [9.85, 2.508, 25.616], [1.792, 6.013, 25.562], [3.507, 2.606, 18.256], [9.572, 6.118, 19.409], [3.158, 9.512, 24.089], [7.04, 9.514, 25.56], [5.746, 7.762, 25.19], [0.494, 4.258, 25.191], [4.268, 0.764, 23.805], [1.74, 7.763, 23.603], [0.493, 7.759, 25.19], [5.612, 9.457, 21.701], [0.029, 0.708, 19.817], [0.496, 0.759, 25.191], [8.408, 9.512, 24.088], [0.797, 9.651, 17.474], [5.487, 4.312, 19.706], [9.52, 0.76, 23.804], [4.107, 2.512, 20.149], [6.991, 7.759, 23.603], [2.839, 4.347, 20.065], [1.792, 9.511, 25.562], [0.366, 5.837, 21.116], [7.042, 6.014, 25.563], [0.112, 3.206, 18.616], [2.88, 9.502, 21.957], [6.871, 4.333, 21.473], [2.814, 7.885, 19.952], [0.209, 7.919, 19.599], [1.41, 7.74, 21.42], [1.513, 4.248, 21.584], [3.157, 6.015, 24.089], [5.743, 0.762, 25.191], [4.6, 9.512, 25.615], [7.038, 2.511, 25.56], [4.147, 9.502, 20.36], [9.322, 9.45, 20.043], [9.851, 6.01, 25.613], [1.74, 4.262, 23.605], [8.51, 9.64, 18.056], [8.407, 2.509, 24.09], [8.408, 6.01, 24.088], [4.598, 2.515, 25.617], [3.041, 0.705, 15.945], [2.873, 2.472, 21.887], [0.684, 5.813, 18.05], [9.518, 4.258, 23.805], [8.128, 2.523, 21.886], [3.158, 2.514, 24.088], [6.99, 0.761, 23.604], [8.167, 9.399, 21.89], [5.743, 4.263, 25.192], [9.242, 2.431, 19.933], [6.988, 4.263, 23.606], [8.059, 6.022, 22.037], [1.74, 0.764, 23.604], [9.519, 7.761, 23.801], [6.893, 7.688, 21.473], [8.015, 0.649, 20.121], [8.135, 3.991, 12.785], [6.68, 0.804, 21.575], [0.34, 2.64, 21.422], [4.269, 7.764, 23.802], [9.85, 9.509, 25.615], [1.386, 0.756, 21.465], [2.856, 6.104, 21.917], [4.117, 6.082, 20.18], [5.351, 7.834, 19.582], [8.59, 5.644, 17.718], [1.695, 7.771, 17.724], [5.912, 5.449, 16.643], [0.344, 9.472, 21.624], [1.454, 3.481, 16.201], [8.492, 1.896, 13.682], [7.007, 4.254, 17.944], [3.555, 8.654, 16.884], [5.273, 7.315, 17.254], [6.938, 0.522, 18.202], [9.953, 4.293, 16.605], [9.591, 9.469, 15.911], [1.703, 2.042, 14.343], [9.862, 5.611, 14.878], [7.357, 5.517, 14.651], [2.38, 4.402, 17.888], [5.594, 6.059, 21.566], [8.089, 3.546, 15.765], [8.335, 4.398, 20.008], [7.895, 2.358, 18.305], [5.498, 10.309, 16.863], [5.626, 2.557, 21.592], [1.476, 1.237, 17.797], [5.349, 0.699, 19.805], [8.206, 7.609, 19.921], [3.602, 6.156, 18.114], [2.144, 0.23, 12.822], [0.764, 7.681, 15.656], [2.786, 0.649, 19.974], [4.676, 0.658, 12.624]]}, "structure_after_r2SCAN": {"cell_angstrom": [10.5, 10.5, 31.0], "elements": "Si Si O O O O Si Si O Si Si Si O O Si O O O O O Si Si Si O Si Si O O Si Si O Si O O O O O Si Si O O O O O O O O O O O Si O Si O O O Si O O O Si O O O O O O O O Si Si O O O O O O O O Hf Hf O Hf Hf O O Hf O O Hf Hf O O O Hf O O O O O O O Hf O O Hf Hf Hf Hf O O Hf Hf O O O Hf Hf O O O O O O Hf O O Hf Hf O O O O Hf O O Hf O O O Hf O Hf O O Lu O O O La Lu O Lu Lu Lu La La O La Lu O O O O O O La O O O O O O La", "tags": "010100010111011111010101011000001110111100011011101101011010000110011010122222112222222112211212121211111112222112212221112122121212211111221111111111111111111111111111111111", "positions_angstrom": [[0.085, 1.847, 6.455], [1.067, 8.174, 9.462], [5.733, 1.923, 9.117], [3.496, 5.259, 11.872], [9.48, 2.924, 5.824], [9.494, 8.159, 6.395], [8.336, 3.964, 6.45], [0.198, 6.744, 14.164], [6.788, 7.422, 6.165], [3.279, 3.702, 11.566], [6.82, 2.24, 10.288], [4.032, 10.197, 15.938], [6.843, 3.628, 5.876], [3.156, 7.788, 11.791], [4.456, 8.532, 11.163], [3.866, 2.805, 12.77], [5.473, 8.508, 12.492], [0.793, 1.225, 10.594], [8.656, 5.58, 6.346], [6.127, 7.788, 15.101], [0.212, 9.227, 6.746], [0.374, 2.674, 11.198], [4.4, 2.756, 8.722], [10.188, 2.363, 12.627], [8.275, 7.118, 6.827], [8.763, 7.188, 9.955], [1.491, 9.17, 10.632], [4.267, 8.167, 5.383], [3.259, 9.254, 6.134], [3.869, 7.798, 8.502], [1.657, 8.867, 6.022], [5.261, 3.991, 6.137], [6.643, 3.85, 10.492], [3.944, 6.794, 14.02], [4.144, 9.356, 14.501], [4.216, 2.88, 5.512], [4.259, 10.078, 10.86], [8.973, 8.984, 12.475], [5.002, 8.05, 13.992], [3.681, 3.291, 10.064], [1.594, 2.156, 5.906], [10.28, 0.24, 6.259], [2.362, 7.375, 8.93], [4.86, 7.801, 9.79], [9.53, 7.698, 13.428], [8.092, 7.309, 8.447], [8.289, 1.761, 9.729], [1.67, 3.498, 11.722], [8.29, 5.826, 10.631], [3.715, 9.208, 7.704], [7.278, 4.924, 11.533], [8.447, 8.421, 11.033], [5.203, 6.975, 6.062], [6.33, 5.867, 12.418], [8.313, 3.641, 8.031], [10.261, 9.964, 12.322], [1.115, 10.424, 11.537], [0.012, 2.103, 8.056], [10.392, 7.131, 9.839], [4.516, 6.73, 7.502], [3.172, 1.799, 6.183], [5.078, 5.465, 5.437], [3.427, 1.845, 7.794], [1.43, 6.331, 13.183], [10.087, 3.554, 10.109], [3.462, 0.288, 5.626], [4.916, 3.97, 7.749], [8.049, 9.842, 13.489], [6.622, 1.54, 11.738], [9.313, 2.744, 8.924], [2.97, 6.504, 12.723], [0.502, 9.185, 8.364], [10.137, 1.232, 15.359], [4.016, 4.173, 23.372], [1.539, 2.418, 25.13], [4.348, 5.922, 25.184], [9.598, 2.415, 25.184], [1.539, 5.92, 25.131], [3.392, 2.583, 17.843], [9.42, 6.03, 19.022], [2.905, 9.419, 23.657], [6.788, 9.421, 25.128], [5.493, 7.668, 24.758], [0.242, 4.165, 24.76], [4.016, 0.67, 23.373], [1.488, 7.67, 23.171], [0.241, 7.666, 24.758], [5.353, 9.387, 21.237], [-0.172, 0.625, 19.436], [0.244, 0.666, 24.76], [8.156, 9.418, 23.657], [0.718, 9.594, 17.195], [5.31, 4.292, 19.319], [9.268, 0.667, 23.372], [3.896, 2.405, 19.729], [6.738, 7.666, 23.171], [2.665, 4.272, 19.657], [1.539, 9.418, 25.13], [0.157, 5.759, 20.754], [6.79, 5.921, 25.131], [-0.055, 3.174, 18.338], [2.652, 9.431, 21.5], [6.661, 4.248, 21.047], [2.639, 7.76, 19.589], [0.039, 7.842, 19.203], [1.198, 7.658, 21.021], [1.293, 4.147, 21.149], [2.905, 5.922, 23.657], [5.491, 0.669, 24.759], [4.347, 9.419, 25.184], [6.786, 2.418, 25.129], [3.922, 9.42, 19.85], [9.118, 9.36, 19.639], [9.599, 5.916, 25.182], [1.488, 4.169, 23.174], [8.322, 9.555, 17.65], [8.155, 2.416, 23.658], [8.156, 5.917, 23.657], [4.345, 2.422, 25.185], [2.862, 0.753, 15.624], [2.652, 2.398, 21.476], [0.577, 5.734, 17.746], [9.266, 4.165, 23.373], [7.901, 2.439, 21.477], [2.905, 2.421, 23.657], [6.738, 0.668, 23.173], [7.915, 9.302, 21.479], [5.49, 4.17, 24.76], [9.054, 2.336, 19.59], [6.736, 4.17, 23.174], [7.835, 5.934, 21.606], [1.488, 0.671, 23.172], [9.266, 7.668, 23.37], [6.668, 7.6, 21.038], [7.826, 0.547, 19.738], [8.03, 4.055, 12.695], [6.447, 0.686, 21.137], [0.124, 2.536, 21.075], [4.017, 7.671, 23.37], [9.598, 9.416, 25.184], [1.178, 0.653, 21.05], [2.635, 5.993, 21.523], [3.944, 5.974, 19.852], [5.236, 7.68, 19.28], [8.444, 5.569, 17.336], [1.591, 7.722, 17.47], [5.759, 5.389, 16.342], [0.11, 9.378, 21.232], [1.362, 3.518, 15.873], [8.232, 1.972, 13.667], [6.864, 4.146, 17.56], [3.727, 9.09, 17.164], [5.196, 7.232, 17.041], [6.776, 0.489, 17.769], [9.832, 4.11, 16.354], [9.587, 9.5, 15.603], [1.64, 2.192, 14.036], [9.871, 5.469, 14.676], [7.338, 5.617, 14.461], [2.355, 4.418, 17.457], [5.364, 5.958, 21.253], [7.878, 3.53, 15.523], [8.147, 4.311, 19.613], [7.795, 2.26, 17.921], [5.491, 10.874, 16.124], [5.414, 2.454, 21.141], [1.27, 1.237, 17.412], [5.161, 0.603, 19.327], [8.036, 7.522, 19.525], [3.45, 6.219, 17.706], [2.196, 0.352, 12.645], [0.744, 7.62, 15.411], [2.601, 0.612, 19.571], [4.683, 0.624, 12.702]]}, "run_times": ["melt and quench of 2 cells with the learned potential PET-MAD, 64 runs (174 atoms): 2,757 to 5,370 s each on 4 vCPUs (AMD EPYC, Intel Xeon).", "r²SCAN relaxation, 128 runs (174 atoms): 119 to 1,285 s each on 16 vCPUs (AMD EPYC, Intel Xeon).", "HSE06 single point, 3 runs (174 atoms): 583 to 1,109 s each on 16 vCPUs (AMD EPYC, Intel Xeon)."]}